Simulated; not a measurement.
{"formula": "Cs2Ba3(P2O7)2", "space_group": "P2_12_12_1", "property": "relaxed structure and ground state", "method": {"name": "BLYP", "program": "dft", "in_general": "The crystal is relaxed with density functional theory in a plane-wave PAW code, using BLYP, a GGA functional, with spin. DFT starts from a learned potential's guess (PET-MAD or PET-OMat) where that lies near the starting structure, and from the starting structure too where the guess goes far. A few collinear magnetic orders are tried wherever a moment survives, and the relaxation keeps the starting symmetry unless such an order lowers it. All this is at 0 K, for perfectly ordered crystals, without zero-point energy, spin–orbit coupling, a Hubbard U or long-range dispersion forces."}, "structure": {"cell": {"a": 9.165, "b": 10.052, "c": 19.159}, "sites": [["Cs", "4a", 0.0827, 0.1924, 0.1263], ["Cs", "4a", 0.2335, 0.663, 0.8247], ["Ba", "4a", 0.0683, 0.0374, 0.5047], ["Ba", "4a", 0.0836, 0.1573, 0.8848], ["Ba", "4a", 0.2509, 0.6732, 0.1617], ["P", "4a", 0.0151, 0.8704, 0.011], ["P", "4a", 0.1045, 0.9589, 0.7164], ["P", "4a", 0.1181, 0.9548, 0.2949], ["P", "4a", 0.2187, 0.5827, 0.496], ["O", "4a", 0.0015, 0.4889, 0.7228], ["O", "4a", 0.0396, 0.2982, 0.555], ["O", "4a", 0.0364, 0.4935, 0.227], ["O", "4a", 0.0446, 0.7707, 0.0701], ["O", "4a", 0.0836, 0.8195, 0.6858], ["O", "4a", 0.1119, 0.0695, 0.661], ["O", "4a", 0.1181, 0.7024, 0.5078], ["O", "4a", 0.1217, 0.4621, 0.4586], ["O", "4a", 0.1514, 0.9819, 0.3728], ["O", "4a", 0.139, 0.97, -0.003], ["O", "4a", 0.1622, 0.3934, 0.9406], ["O", "4a", 0.1671, 0.8123, 0.2761], ["O", "4a", 0.2162, 0.4738, 0.0637], ["O", "4a", 0.2279, 0.0564, 0.2508]], "relaxed_in": "BLYP", "starting_structure": "a measured one from the Crystallography Open Database", "before_relaxation": {"space_group": "P2_12_12_1", "cell": {"a": 9.017, "b": 9.606, "c": 18.689}, "sites": [["Cs", "4a", 0.0827, 0.1917, 0.1283], ["Cs", "4a", 0.2325, 0.6683, 0.8304], ["Ba", "4a", 0.0671, 0.0263, 0.5092], ["Ba", "4a", 0.0837, 0.147, 0.8845], ["Ba", "4a", 0.2485, 0.6662, 0.163], ["P", "4a", 0.0193, 0.8733, 0.0101], ["P", "4a", 0.1033, 0.9589, 0.7141], ["P", "4a", 0.1192, 0.9559, 0.2944], ["P", "4a", 0.2122, 0.5924, 0.4945], ["O", "4a", 0.0076, 0.4829, 0.7265], ["O", "4a", 0.0327, 0.3072, 0.5587], ["O", "4a", 0.0329, 0.4915, 0.2318], ["O", "4a", 0.0467, 0.7639, 0.0676], ["O", "4a", 0.0872, 0.817, 0.68], ["O", "4a", 0.1141, 0.0754, 0.6603], ["O", "4a", 0.1149, 0.7193, 0.5041], ["O", "4a", 0.1158, 0.4661, 0.4591], ["O", "4a", 0.1437, 0.9924, 0.3729], ["O", "4a", 0.1456, 0.9754, 0.0007], ["O", "4a", 0.1679, 0.3882, 0.9384], ["O", "4a", 0.1747, 0.8087, 0.2803], ["O", "4a", 0.225, 0.4612, 0.0643], ["O", "4a", 0.2344, 0.0559, 0.2519]]}}, "values": {"volume_Å3_per_atom": 19.19, "density_g_per_cm3": 3.86, "formation_energy_eV_per_atom": -2.658, "band_gap_eV": 4.61, "least_direct_gap_eV": 4.61, "magnetic_order": "none"}, "measured": ["The calculation began from the structure of COD 7037898 (Li et al., Dalton Transactions, 2016, doi:10.1039/c5dt05026j)."], "notes_on_the_results": {"notes": ["Relaxed Cs₂Ba₃(P₂O₇)₂: space group P2_12_12_1, 92 atoms in the primitive cell, 19.19 Å³ per atom, 3.86 g/cm³", "Neighbours: Cs1 has 11 O at 3.05 to 3.71 Å [1 more O at 3.90 Å]. Cs2 has 10 O at 3.15 to 3.83 Å [1 more O at 4.02 Å]. Ba1 has 8 O at 2.69 to 3.40 Å. Ba2 has 7 O at 2.61 to 3.11 Å. Ba3 has 7 O at 2.71 to 3.03 Å [distorted BaO₇ pentagonal bipyramid]. P1, P2, P3 and P4 have 4 O at 1.53 to 1.68 Å. O1, O2, O4, O6, O10, O11 and O13 have 1 P at 1.54 to 1.55 Å, 2 Ba at 2.69 to 3.04 Å and 1 Cs at 3.31 to 3.66 Å. O3 has 1 P at 1.53 Å, 1 Ba at 2.95 Å and 3 Cs (1 at 3.23, 1 at 3.61 and 1 at 3.62 Å). O5 has 1 P at 1.53 Å, 1 Ba at 2.61 Å and 2 Cs at 3.27 and 3.38 Å. O7 has 1 P at 1.53 Å, 2 Ba at 2.80 and 3.40 Å and 2 Cs at 3.16 and 3.71 Å. O8 and O14 have 2 P at 1.66 to 1.68 Å (131 to 134° apart) and 2 Cs at 3.05 to 3.39 Å. O9 has 1 P at 1.55 Å, 2 Ba at 2.70 and 2.81 Å and 2 Cs at 3.62 and 3.83 Å. O12 has 1 P at 1.54 Å, 2 Ba at 2.71 and 3.11 Å and 1 Cs at 3.19 Å. The shortest Ba–P distance is 3.42 Å and Cs–P 3.55 Å.", "Formation energy: −2.658 eV per atom, from bcc Cs (space group Im-3m), bcc Ba (space group Im-3m), black P (space group Cmce; measured enthalpies usually start from red P or else from white P, which lies higher) and O₂ molecules.", "Magnetism: no moments survive from a start with parallel spins.", "Band gap (BLYP): 4.61 eV, direct, at Γ."]}, "run_times": {"this_calculation": ["The learned potential PET-MAD, first guess at the structure, which DFT may not use (92 atoms): 31 s on 4 vCPUs (AMD EPYC).", "BLYP single point, 2 runs (92 atoms): 1.9 min (24 k-points) and 2.9 min (8 k-points, spin-polarised) on 16 vCPUs (Intel Xeon).", "BLYP relaxation (92 atoms, 8 k-points, 8 steps): 2.9 min on 16 vCPUs (Intel Xeon).", "BLYP single point with band energies, 2 runs (92 atoms, 8 k-points): 99 s (bands at 4 k-points) and 3.0 min (bands at 33 k-points) on 16 vCPUs (Intel Xeon).", "Together these used 3.3 vCPU-hours."]}}